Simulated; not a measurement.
{"formula": "Au2(Se2O5)(SeO3)2", "space_group": "C2/c", "property": "electronic permittivity and Born charges", "method": {"name": "HSE06 perturbation theory, with the ions held, on the structure from r²SCAN", "program": "dft", "known_error": "In our tests of HSE06 on 19 crystals without moments, the electronic permittivity was typically 2% from the measured one, and at worst 35% too low."}, "notes": ["The indices and the reflectance, at normal incidence, hold well below the gap and above the vibrations, and the polarisability is by Clausius and Mossotti's relation. A single permittivity is a mean over directions, and the single index and the reflectance follow from the mean electronic permittivity. The principal indices are listed lowest first, and the birefringence is their spread.", "Tensors have x along a and y in the plane of a and b, and a Born tensor is that of the atom at its site's listed position, with a row for each direction of the field. An element's sites are numbered in the structure's order.", "The structure's stability wasn't tested in HSE06.", "The values leave out spin–orbit coupling.", "The remaining notes are on the crystal's structure and ground state.", "In our tests on compounds of Rh, Ir, Pd, Pt or Au with oxygen or a halogen, the gap in r²SCAN was typically 30 to 50% narrower than HSE06's, which may itself be too wide."], "structure": {"cell": {"a": 20.503, "b": 4.189, "c": 13.412, "beta": 115.25}, "sites": [["Au", "4a", 0, 0, 0], ["Au", "4c", 0.25, 0.25, 0], ["Se", "8f", 0.0757, 0.2509, 0.2486], ["Se", "8f", 0.1675, 0.2377, 0.5877], ["O", "4e", 0, 0.0173, 0.25], ["O", "8f", 0.0342, 0.3575, 0.1096], ["O", "8f", 0.0966, 0.0102, 0.499], ["O", "8f", 0.1285, 0.0451, 0.7537], ["O", "8f", 0.1772, 0.4122, 0.4777], ["O", "8f", 0.2337, 0.0501, 0.1243]], "relaxed_in": "r²SCAN", "starting_structure": "a measured one from the Crystallography Open Database"}, "values": {"electronic_permittivity": 3.92, "refractive_index": 1.98, "principal_refractive_indices": [1.849, 1.925, 2.156], "birefringence": 0.307, "reflectance_below_the_gap": 0.108, "electronic_polarisability_Å3_per_formula_unit": 30.7, "electronic_permittivity_tensor": [[4.61, 0, -0.2], [0, 3.71, 0], [-0.2, 0, 3.45]], "born_charges_e": [{"site": "Au1", "mean": 2.49, "tensor": [[3.86, -0.13, 0.03], [-0.42, 1.58, 0.49], [0.14, 1.49, 2.03]]}, {"site": "Au2", "mean": 2.55, "tensor": [[3.28, -0.77, -0.89], [-0.87, 3.12, -1.03], [-0.26, -0.33, 1.26]]}, {"site": "Se1", "mean": 2.81, "tensor": [[3.34, 0.27, -0.02], [-0.06, 1.85, -0.18], [-0.62, -1.17, 3.24]]}, {"site": "Se2", "mean": 3.2, "tensor": [[4.29, 0.97, 0.13], [0.26, 3.28, -1.58], [-0.16, -0.26, 2.04]]}, {"site": "O1", "mean": -1.62, "tensor": [[-3.33, 0, -0.1], [0, -0.83, 0], [1.69, 0, -0.7]]}, {"site": "O2", "mean": -1.56, "tensor": [[-0.7, -0.13, 0.22], [-0.08, -1.11, 0.02], [0.03, -0.47, -2.87]]}, {"site": "O3", "mean": -1.58, "tensor": [[-3.14, -1.36, -1.33], [-0.57, -0.88, -0.25], [-0.22, -0.16, -0.72]]}, {"site": "O4", "mean": -1.42, "tensor": [[-1.75, -0.96, 0.24], [-0.4, -1.36, 0.14], [-0.05, -0.27, -1.14]]}, {"site": "O5", "mean": -1.6, "tensor": [[-1.87, -1.14, 0.79], [-1.44, -1.93, 1.34], [0.18, 0.12, -0.99]]}, {"site": "O6", "mean": -1.57, "tensor": [[-2.07, -1.12, 0.44], [-1.06, -1.79, 0.31], [0.05, 0, -0.85]]}]}, "ground_state": {"method": "r²SCAN", "program": "dft", "energy_above_hull_meV_per_atom": 0, "magnetic_order": "none"}, "run_times": {"this_property": ["HSE06 single point (34 atoms, 12 k-points): 39 s on 16 vCPUs (Intel Xeon).", "HSE06 DFPT permittivity and Born charges with their ground state (34 atoms, 12 k-points, further k-points of its own for the field's response): 1.7 min on 32 vCPUs (AMD EPYC).", "Together these used 65 vCPU-minutes."]}}